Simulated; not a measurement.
{"material": "amorphous Si₇₇Mg₂₃ oxynitride with 32% N", "nominal_atomic_percent": {"Mg": 9.11, "N": 19.33, "O": 41.08, "Si": 30.48}, "how_its_cells_were_made": "The learned potential PET-MAD-S 1.6 cooled 6 melts of about 98 atoms (starting temperature 3600 to 4100 K) at 80 to 91 K/ps, with its pressure corrected to DFT's, to 45% of their starting temperature, and then to 300 K in a few ps. VASP, in r²SCAN+rVV10 without spin, then relaxed each glass's atoms and volume at 0 K. Springs kept the hot anions from pairing. So fast a quench leaves more disorder than a real glass has, and the composition may really crystallise or unmix.", "cell": "Number 3 of 6. One cell's values scatter about the glass's.", "atoms_in_the_cell": {"Mg": 9, "N": 20, "O": 41, "Si": 31}, "structure": {"method": "A learned potential's quench, last relaxed in r²SCAN+rVV10 by our DFT code.", "cubic_cell_side_angstrom": 10.504, "positions_angstrom": {"Mg": [[8.57, 0.19, 1.62], [5.66, 1.11, 3.47], [4.84, 4.24, 4.34], [7.71, 9.77, 9.49], [0.35, 7.06, 5.05], [2.4, 8.97, 3.03], [5.03, 8.72, 0.27], [8.52, 6.18, 7.64], [8.73, 5.31, 0.29]], "N": [[10.13, 1.23, 0.7], [0.44, 0.92, 6.27], [6.68, 10.29, 7.74], [0.77, 2.96, 2.37], [0.18, 5.38, 3.44], [2.77, 4.62, 4.1], [8.4, 3.29, 1.19], [10.07, 6.7, 0.94], [4.17, 1.48, 2.08], [5.6, 5.89, 5.45], [1.19, 10.47, 2.5], [4.86, 6.35, 0.35], [3.37, 7.5, 4.5], [5.94, 3.23, 2.86], [5.73, 2.86, 0.08], [3.0, 1.7, 6.87], [4.53, 8.36, 6.62], [2.36, 6.38, 1.92], [8.5, 2.15, 6.5], [5.93, 8.12, 9.1]], "O": [[6.41, 7.9, 1.95], [5.43, 1.96, 8.01], [3.36, 2.54, 9.4], [5.12, 5.56, 8.21], [7.11, 10.29, 2.91], [4.78, 5.98, 2.97], [5.22, 1.24, 5.32], [7.14, 5.46, 1.85], [0.77, 7.85, 3.33], [9.28, 5.88, 5.67], [8.26, 8.12, 4.13], [7.41, 5.92, 9.5], [9.8, 8.15, 6.43], [2.54, 9.9, 5.34], [0.61, 6.36, 8.33], [4.85, 3.64, 6.27], [8.33, 10.16, 5.68], [10.49, 3.52, 5.07], [1.65, 7.65, 6.55], [0.08, 4.07, 10.35], [0.98, 9.43, 8.09], [9.78, 1.36, 3.92], [9.55, 4.47, 8.06], [7.23, 4.49, 7.12], [7.39, 0.8, 0.22], [3.79, 9.33, 1.6], [5.79, 8.55, 4.34], [0.98, 1.51, 8.74], [8.21, 4.12, 3.88], [1.91, 1.8, 4.33], [0.61, 9.11, 0.25], [7.93, 2.7, 9.04], [4.68, 0.33, 10.14], [2.27, 5.4, 9.9], [7.24, 7.87, 6.71], [2.28, 0.52, 0.18], [9.53, 8.0, 8.95], [9.16, 0.2, 8.19], [3.7, 4.1, 1.29], [1.61, 3.88, 7.98], [8.54, 8.99, 0.61]], "Si": [[2.05, 0.93, 5.7], [5.96, 8.79, 7.55], [2.95, 8.42, 5.95], [3.64, 0.35, 1.01], [4.68, 2.02, 6.57], [6.97, 8.74, 3.28], [10.21, 2.87, 0.97], [5.8, 6.38, 1.79], [1.29, 4.04, 3.61], [9.5, 4.81, 4.53], [8.37, 8.55, 5.72], [0.36, 7.93, 7.8], [5.87, 6.44, 9.37], [3.24, 5.53, 0.65], [0.9, 4.89, 9.04], [0.25, 0.36, 7.89], [4.84, 1.87, 9.5], [7.97, 0.52, 7.03], [0.62, 6.64, 2.25], [9.85, 1.94, 5.45], [7.41, 3.93, 2.49], [4.82, 2.93, 1.57], [2.23, 2.42, 8.25], [0.88, 0.1, 0.85], [5.02, 7.42, 5.22], [3.17, 6.13, 3.44], [7.38, 2.38, 0.02], [8.37, 3.44, 7.69], [0.78, 1.4, 3.15], [9.81, 8.14, 0.11], [5.68, 4.96, 6.81]]}}, "density": {"method": "The volume that VASP's r²SCAN+rVV10 gave after the learned potential's quench.", "known_error": "It was 4% from the measured density (root mean square) in 45 oxide glasses and dense films.", "g_per_cm3": 2.9}, "thermal_conductivity": {"method": "Calculated by the harmonic theory of Allen and Feldman, in r²SCAN+rVV10 without spin, by our plane-wave PAW DFT code. That relaxed the cell's atoms again at its volume, to 0.003 eV/Å, and found its force constants by perturbation theory, at 500 eV and Γ. They were interpolated to 4×4×4 wavevectors, with the long-ranged forces of the Born charges. A mode's diffusivity sums its couplings to the others by the heat flux, and we gave that sum's delta function a Gaussian's standard deviation of 1.6 meV, which is four spacings of the lower half of the modes. The modes have Bose–Einstein statistics, and the structure is frozen at every temperature. Anharmonicity, the long free paths of sound waves, any electrons' heat and a film's interfaces are left out.", "known_error": "It usually reads low, and it failed its check on films. For about 55 bulk oxide glasses at room temperature, it gave a median 0.8 of the measured value, and 0.65 to 1.1 for eight in ten. About a quarter of those were measured as diffusivities, which we multiplied by our own heat capacities. For 19 oxide and nitride films the median was 0.8 too, but that range was 0.5 to 1.6, and it predicted the changes between one laboratory's films no better than assuming none. In–Zn and In–Ga–Zn oxides read 0.45 to 0.75, and no oxide of Hf or Zr could be checked. Other temperatures are nearly unchecked, and the cold values can be much lower still, as Si₃N₄'s was at 100 K.", "cautions": ["Some of these results are doubtful; see the notes after them."], "at_300_k_w_per_m_k": 1.19, "along_x_y_and_z_at_300_k_w_per_m_k": [1.18, 1.19, 1.19], "by_temperature_w_per_m_k": {"100 K": 0.502, "150 K": 0.757, "200 K": 0.946, "250 K": 1.08, "300 K": 1.19, "400 K": 1.33, "500 K": 1.41, "600 K": 1.47}, "notes_on_the_results": {"cautions": ["In this cell, halving or doubling the Gaussian changes the value at 100 K by 13%."]}}, "dielectric_response": {"method": "Perturbation theory in r²SCAN+rVV10 by our DFT code, on a shifted 2×2×2 mesh, with the ions' part from the harmonic modes at Γ. One soft mode can dominate that part in a cell.", "known_error": "These weren't themselves checked against measurements. In 356 oxide cells both constants were a median 2% above those of a method in VASP, whose static constant erred by about 25% against measured oxides. That one was 1.6 to 1.8 times too high for five of nine films with much La or Zr, and only 0.4 to 0.6 of the four highest measured constants, those of Nb₂O₅, SrTa₂O₆, LaLuO₃ and a bismuth borate.", "electronic_dielectric_constant": 3.02, "static_dielectric_constant": 8.54, "mean_born_charges_e": {"Mg": 2.08, "N": -2.17, "O": -1.85, "Si": 3.25}}, "run_times": ["r²SCAN+rVV10 relaxation, perturbation theory with a field and Allen–Feldman sums in our DFT code (101 atoms): 375 s on 16 vCPUs (AMD EPYC)."]}